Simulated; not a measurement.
{"formula": "TiVO4", "space_group": "Cm", "property": "shifts of the vibrations at Γ with pressure", "method": {"name": "harmonic modes at Γ, from force constants by displacements in r²SCAN+U, in cells with 2% less and more volume, with the shape and atoms relaxed, in the same magnetic order", "program": "The DFT code, with our own scripts for the modes and their slopes", "known_error": "We haven't tested a magnet's slopes against measurement, but in 14 insulators without moments, half of 62 measured slopes, all under 10 cm⁻¹ per GPa, were met within 0.4."}, "notes": ["A Grüneisen parameter is −d ln ν/d ln V, and a slope is that times the frequency over the bulk modulus, both at zero pressure and 0 K.", "Polar modes are taken at their transverse frequencies.", "In our tests, two codes' Grüneisen parameters differed by up to 0.15 for lines above 170 cm⁻¹, and mostly by up to 0.4 for those from 90 to 150, and none under 90 was compared.", "The cell's angles change too, so the axes' changes needn't add up to the volume's.", "The remaining notes are on the crystal's structure and ground state.", "r²SCAN+U can choose the wrong magnetic order, or give one to a crystal that really has none.", "A U can give moments to a compound with one d electron that really has none, as it does the metal SrVO₃, and VO₂, whose ions really pair."], "structure": {"cell": {"a": 10.226, "b": 3.829, "c": 3.694, "beta": 110.49}, "sites": [["Ti", "2a", 0, 0, 0], ["V", "2a", 0.263, 0, 0.7097], ["O", "2a", 0.0526, 0, 0.5463], ["O", "2a", 0.223, 0, 0.214], ["O", "2a", 0.4612, 0, 0.9515], ["O", "2a", 0.8012, 0, 0.7953]], "relaxed_in": "r²SCAN+U (U = 1.4 eV on Ti and 1 eV on V)", "starting_structure": "a calculated one from the Materials Project"}, "values": {"highest_mode_slope_cm-1_per_GPa": 1.6, "highest_mode_gruneisen_parameter": 0.39, "least_gruneisen_parameter_of_modes_from_50_cm-1": -0.65, "modes": [{"frequency_cm-1": 174, "symmetry": "A″", "allowed_in": "Raman and infrared", "gruneisen_parameter": 1.8, "slope_cm-1_per_GPa": 1.9, "kinetic_energy_and_motion": "Ti 55%, V 29%, O 16%"}, {"frequency_cm-1": 184, "symmetry": "A′", "allowed_in": "Raman and infrared", "gruneisen_parameter": 0.8, "slope_cm-1_per_GPa": 0.9, "kinetic_energy_and_motion": "Ti 54%, V 36%"}, {"frequency_cm-1": 220, "symmetry": "A′", "allowed_in": "Raman and infrared", "gruneisen_parameter": -0.42, "slope_cm-1_per_GPa": -0.6, "kinetic_energy_and_motion": "O 93%"}, {"frequency_cm-1": 222, "symmetry": "A″", "allowed_in": "Raman and infrared", "gruneisen_parameter": -0.65, "slope_cm-1_per_GPa": -0.9, "kinetic_energy_and_motion": "O 88%"}, {"frequency_cm-1": 287, "symmetry": "A′", "allowed_in": "Raman and infrared", "gruneisen_parameter": 0.41, "slope_cm-1_per_GPa": 0.7, "kinetic_energy_and_motion": "O 60%, Ti 30%"}, {"frequency_cm-1": 310, "symmetry": "A″", "allowed_in": "Raman and infrared", "gruneisen_parameter": 0.16, "slope_cm-1_per_GPa": 0.3, "kinetic_energy_and_motion": "O 65%, V 30%"}, {"frequency_cm-1": 348, "symmetry": "A′", "allowed_in": "Raman and infrared", "gruneisen_parameter": 0.67, "slope_cm-1_per_GPa": 1.4, "kinetic_energy_and_motion": "O 67%, Ti 21%"}, {"frequency_cm-1": 404, "symmetry": "A′", "allowed_in": "Raman and infrared", "gruneisen_parameter": 1.41, "slope_cm-1_per_GPa": 3.4, "kinetic_energy_and_motion": "V 60%, O 31%; stretches V–O"}, {"frequency_cm-1": 451, "symmetry": "A″", "allowed_in": "Raman and infrared", "gruneisen_parameter": 2.79, "slope_cm-1_per_GPa": 7.5, "kinetic_energy_and_motion": "O 92%; stretches V–O"}, {"frequency_cm-1": 472, "symmetry": "A′", "allowed_in": "Raman and infrared", "gruneisen_parameter": 1.59, "slope_cm-1_per_GPa": 4.5, "kinetic_energy_and_motion": "O 93%"}, {"frequency_cm-1": 516, "symmetry": "A′", "allowed_in": "Raman and infrared", "gruneisen_parameter": 1.2, "slope_cm-1_per_GPa": 3.7, "kinetic_energy_and_motion": "O 89%"}, {"frequency_cm-1": 545, "symmetry": "A′", "allowed_in": "Raman and infrared", "gruneisen_parameter": 0.58, "slope_cm-1_per_GPa": 1.9, "kinetic_energy_and_motion": "O 93%; stretches V–O"}, {"frequency_cm-1": 585, "symmetry": "A′", "allowed_in": "Raman and infrared", "gruneisen_parameter": 0.33, "slope_cm-1_per_GPa": 1.2, "kinetic_energy_and_motion": "O 93%"}, {"frequency_cm-1": 627, "symmetry": "A″", "allowed_in": "Raman and infrared", "gruneisen_parameter": 1.14, "slope_cm-1_per_GPa": 4.3, "kinetic_energy_and_motion": "O 99%; stretches V–O"}, {"frequency_cm-1": 698, "symmetry": "A′", "allowed_in": "Raman and infrared", "gruneisen_parameter": 0.39, "slope_cm-1_per_GPa": 1.6, "kinetic_energy_and_motion": "O 93%; stretches V–O"}], "bulk_modulus_GPa": 167, "percent_change_of_axes_for_1_percent_of_volume": {"a": 0.62, "b": 0.26, "c": 0.13}}, "ground_state": {"method": "r²SCAN+U", "program": "dft", "energy_above_hull_meV_per_atom": 28, "magnetic_order": "ferromagnetic"}, "notes_on_the_results": {"notes": ["A separate calculation of its harmonic spectrum, by frozen waves, found no imaginary mode at its own wavevectors.", "The remaining notes are on the crystal's structure and ground state.", "Another structure of this formula, one from Alexandria in space group C2/m, lies 23 meV per atom below the crystal."]}, "run_times": {"this_property": ["r²SCAN+U relaxation in a fixed cell, 9 runs (6 atoms, 540 k-points, spin-polarised): from 13 s (1 step) to 31 s (6 steps) on 16 vCPUs (AMD EPYC), summing to 3.2 min.", "r²SCAN+U finite-difference Γ-point phonons with their ground state, 3 runs (6 atoms, 336 k-points, spin-polarised): 2.2 to 3.1 min each on 16 vCPUs (Intel Xeon), summing to 8.2 min.", "Together these used 3.0 vCPU-hours."]}}